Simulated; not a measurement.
{"formula": "Eu2O2(SO4)", "space_group": "C2/c", "property": "formation and cohesive energy", "units": {"formation energy": "eV per atom", "cohesive energy": "eV per atom"}, "notes": ["The measured volume is a single paper's, mostly at room temperature, and other papers' can differ from it by 1 or 2%.", "These energies are for 0 K, without zero-point motion, and without spin–orbit coupling unless their method names it.", "The starting structure is a measured one from the Crystallography Open Database, with 18 atoms in the primitive cell.", "Each ground state has the lowest of a few collinear magnetic orders, which needn't be the real crystal's.", "A method without structure_from relaxed the crystal itself. Its time sums all of its runs on this crystal, with any search of magnetic orders. A method with structure_from starts from that ground state, whose runs its time leaves out, and so does one with relaxed_again_from, which then relaxes the crystal by its own method. Runs on elements and free atoms, which many crystals share, are mostly left out too. Machines differ, so like runs' times can differ severalfold. K-points are counted before symmetry."], "notes_on_several_methods": [{"methods": ["LDA", "BLYP", "PBE", "PBEsol", "revPBE", "RPBE", "BEEF-vdW", "optB86b-vdW", "optB88-vdW", "PBE+D3", "rev-vdW-DF2", "revPBE+D3", "rVV10", "vdW-DF-cx", "vdW-DF2", "vdW-DF3-opt2", "LAK", "r²SCAN", "r²SCAN+D3", "r²SCAN+D4", "r²SCAN+rVV10"], "note": "The ground state's runs didn't search the filling of the open d or f shell, so a state of lower energy, perhaps with a gap, may have been missed."}], "calculated": {"the local density approximation": [{"method": "LDA", "program": "our DFT code", "notes": ["Its PAW files were made for PBE, and in tests two programs' LDA formation energies typically differed by 0.01 eV per atom, and by 0.02 in oxides."], "values": {"formation energy": -2.764}, "volume_above_measured_percent": -4.8, "magnetic_order": "ferromagnetic, undecided", "vCPU_hours": 1.8, "longest_run": "Our DFT code, LDA single point (36 atoms, 240 k-points, spin-polarised): 89 s on 16 vCPUs (Intel Xeon)"}], "GGAs": [{"method": "BLYP", "program": "our DFT code", "values": {"formation energy": -2.332}, "volume_above_measured_percent": 7.8, "magnetic_order": "ferromagnetic, undecided", "vCPU_hours": 1.5, "longest_run": "Our DFT code, BLYP single point with band energies (18 atoms, 432 k-points, bands at 282 k-points, spin-polarised): 75 s on 16 vCPUs (Intel Xeon)"}, {"method": "PBE", "program": "our DFT code", "values": {"formation energy": -2.328}, "volume_above_measured_percent": 4.0, "magnetic_order": "ferromagnetic, undecided", "vCPU_hours": 1.5, "longest_run": "Our DFT code, PBE single point with band energies (18 atoms, 432 k-points, bands at 282 k-points, spin-polarised): 63 s on 16 vCPUs (Intel Xeon)"}, {"method": "PBEsol", "program": "our DFT code", "values": {"formation energy": -2.472}, "volume_above_measured_percent": -1.1, "magnetic_order": "ferromagnetic, undecided", "vCPU_hours": 1.3, "longest_run": "Our DFT code, PBEsol single point with band energies (18 atoms, 432 k-points, bands at 282 k-points, spin-polarised): 35 s on 16 vCPUs (AMD EPYC)"}, {"method": "revPBE", "program": "our DFT code", "values": {"formation energy": -2.141}, "volume_above_measured_percent": 7.4, "magnetic_order": "ferromagnetic, undecided", "vCPU_hours": 1.4, "longest_run": "Our DFT code, revPBE single point with band energies (18 atoms, 400 k-points, bands at 282 k-points, spin-polarised): 52 s on 16 vCPUs (AMD EPYC)"}, {"method": "RPBE", "program": "our DFT code", "values": {"formation energy": -2.123}, "volume_above_measured_percent": 8.7, "magnetic_order": "ferromagnetic, undecided", "vCPU_hours": 2.4, "longest_run": "Our DFT code, RPBE single point (72 atoms, 48 k-points, spin-polarised, light settings): 93 s on 16 vCPUs (Intel Xeon)"}], "GGAs with dispersion forces": [{"method": "BEEF-vdW", "program": "VASP 6.6.1", "values": {"formation energy": -2.288}, "volume_above_measured_percent": 7.1, "magnetic_order": "ferromagnetic, undecided"}, {"method": "optB86b-vdW", "program": "VASP 6.6.1", "values": {"formation energy": -2.527}, "volume_above_measured_percent": 1.0, "magnetic_order": "ferromagnetic, undecided"}, {"method": "optB88-vdW", "program": "VASP 6.6.1", "values": {"formation energy": -2.562}, "volume_above_measured_percent": 2.1, "magnetic_order": "ferromagnetic, undecided"}, {"method": "PBE+D3", "program": "our DFT code", "values": {"formation energy": -2.439}, "volume_above_measured_percent": 1.4, "magnetic_order": "ferromagnetic, undecided", "vCPU_hours": 1.4, "longest_run": "Our DFT code, PBE+D3 single point with band energies (18 atoms, 432 k-points, bands at 12 k-points, spin-polarised): 41 s on 16 vCPUs (Intel Xeon)"}, {"method": "rev-vdW-DF2", "program": "VASP 6.6.1", "values": {"formation energy": -2.506}, "volume_above_measured_percent": 1.2, "magnetic_order": "ferromagnetic, undecided"}, {"method": "revPBE+D3", "program": "our DFT code", "values": {"formation energy": -2.363}, "volume_above_measured_percent": 2.0, "magnetic_order": "ferromagnetic, undecided", "vCPU_hours": 1.5, "longest_run": "Our DFT code, revPBE+D3 relaxation (18 atoms, 200 k-points, spin-polarised, 7 steps): 46 s on 16 vCPUs (Intel Xeon)"}, {"method": "rVV10", "program": "VASP 6.6.1", "values": {"formation energy": -2.534}, "volume_above_measured_percent": 3.3, "magnetic_order": "ferromagnetic, undecided"}, {"method": "vdW-DF-cx", "program": "VASP 6.6.1", "values": {"formation energy": -2.491}, "volume_above_measured_percent": 0.0, "magnetic_order": "ferromagnetic, undecided"}, {"method": "vdW-DF2", "program": "VASP 6.6.1", "values": {"formation energy": -2.508}, "volume_above_measured_percent": 8.9, "magnetic_order": "ferromagnetic, undecided"}, {"method": "vdW-DF3-opt2", "program": "VASP 6.6.1", "values": {"formation energy": -2.546}, "volume_above_measured_percent": 0.5, "magnetic_order": "ferromagnetic, undecided"}], "meta-GGAs": [{"method": "LAK", "program": "VASP 6.6.1", "values": {"formation energy": -2.546}, "volume_above_measured_percent": 3.1, "magnetic_order": "ferromagnetic, undecided"}, {"method": "r²SCAN", "program": "our DFT code", "values": {"formation energy": -2.566, "cohesive energy": 5.27}, "volume_above_measured_percent": 0.6, "magnetic_order": "ferromagnetic, undecided", "vCPU_hours": 2.1, "longest_run": "Our DFT code, r²SCAN single point with band energies (18 atoms, 432 k-points, bands at 30 k-points, spin-polarised): 67 s on 16 vCPUs (Intel Xeon)"}, {"method": "r²SCAN", "program": "VASP 6.6.1", "values": {"formation energy": -2.576, "cohesive energy": 5.27}, "volume_above_measured_percent": 0.7, "magnetic_order": "ferromagnetic, undecided"}, {"method": "r²SCAN+D3", "program": "our DFT code", "values": {"formation energy": -2.621}, "volume_above_measured_percent": -0.4, "magnetic_order": "ferromagnetic, undecided", "vCPU_hours": 2.5, "longest_run": "Our DFT code, r²SCAN+D3 single point with band energies (18 atoms, 432 k-points, bands at 30 k-points, spin-polarised): 2.0 min on 16 vCPUs (Intel Xeon)"}, {"method": "r²SCAN+D4", "program": "our DFT code", "values": {"formation energy": -2.624}, "volume_above_measured_percent": -0.2, "magnetic_order": "ferromagnetic, undecided", "vCPU_hours": 2.4, "longest_run": "Our DFT code, r²SCAN+D4 single point with band energies (18 atoms, 432 k-points, bands at 283 k-points, spin-polarised): 2.3 min on 16 vCPUs (Intel Xeon)"}, {"method": "r²SCAN+rVV10", "program": "our DFT code", "values": {"formation energy": -2.648, "cohesive energy": 5.42}, "volume_above_measured_percent": -0.7, "magnetic_order": "ferromagnetic, undecided", "vCPU_hours": 2.6, "longest_run": "Our DFT code, r²SCAN+rVV10 single point (36 atoms, 216 k-points, spin-polarised): 2.6 min on 16 vCPUs (Intel Xeon)"}], "hybrid functionals": [{"method": "B3LYP", "program": "our DFT code", "values": {"formation energy": -2.482}, "volume_above_measured_percent": 3.4, "magnetic_order": "ferromagnetic, undecided", "vCPU_hours": 65, "longest_run": "Our DFT code, B3LYP single point (36 atoms, 18 k-points, spin-polarised): 19 min on 32 vCPUs (Intel Xeon)", "notes_on_the_results": {"notes": ["Its formation energy is from distorted bcc Eu (space group Cmme, antiferromagnetic in the lowest state that our search found in B3LYP), orthorhombic S₈ (space group Fddd) and O₂ molecules."]}}, {"method": "HSE06", "program": "our DFT code", "values": {"formation energy": -2.44}, "volume_above_measured_percent": 0.5, "magnetic_order": "ferromagnetic, undecided", "vCPU_hours": 67, "longest_run": "Our DFT code, HSE06 single point (36 atoms, 18 k-points, spin-polarised): 27 min on 32 vCPUs (Intel Xeon)", "notes_on_the_results": {"notes": ["Its formation energy is from distorted bcc Eu (space group Cmme, antiferromagnetic in the lowest state that our search found in HSE06), orthorhombic S₈ (space group Fddd) and O₂ molecules."]}}, {"method": "HSE06+D3", "program": "our DFT code", "values": {"formation energy": -2.578}, "volume_above_measured_percent": -2.2, "magnetic_order": "ferromagnetic, undecided", "vCPU_hours": 49, "longest_run": "Our DFT code, HSE06+D3 single point (36 atoms, 18 k-points, spin-polarised): 13 min on 32 vCPUs (AMD EPYC)", "notes_on_the_results": {"notes": ["Its formation energy is from distorted bcc Eu (space group Cmme, antiferromagnetic in the lowest state that our search found in HSE06+D3), orthorhombic S₈ (space group Fddd) and O₂ molecules."]}}, {"method": "HSEsol", "program": "our DFT code", "values": {"formation energy": -2.568}, "volume_above_measured_percent": -2.6, "magnetic_order": "ferromagnetic, undecided", "vCPU_hours": 296, "longest_run": "Our DFT code, HSEsol relaxation (36 atoms, 18 k-points, spin-polarised, 8 steps): 2.0 h on 32 vCPUs (Intel Xeon)", "notes_on_the_results": {"notes": ["Its formation energy is from distorted bcc Eu (space group Cmme, antiferromagnetic in the lowest state that our search found in HSEsol), orthorhombic S₈ (space group Fddd) and O₂ molecules."]}}, {"method": "PBE0", "program": "our DFT code", "values": {"formation energy": -2.458}, "volume_above_measured_percent": 0.4, "magnetic_order": "ferromagnetic, undecided", "vCPU_hours": 58, "longest_run": "Our DFT code, PBE0 single point (36 atoms, 18 k-points, spin-polarised): 15 min on 32 vCPUs (AMD EPYC)", "notes_on_the_results": {"notes": ["Its formation energy is from distorted bcc Eu (space group Cmme, antiferromagnetic in the lowest state that our search found in PBE0), orthorhombic S₈ (space group Fddd) and O₂ molecules."]}}, {"method": "r²SCAN0", "program": "our DFT code", "values": {"formation energy": -2.635}, "volume_above_measured_percent": -1.0, "magnetic_order": "ferromagnetic, undecided", "vCPU_hours": 68, "longest_run": "Our DFT code, r²SCAN0 single point (36 atoms, 18 k-points, spin-polarised): 28 min on 32 vCPUs (Intel Xeon)", "notes_on_the_results": {"notes": ["Its formation energy is from distorted bcc Eu (space group Cmme, antiferromagnetic in the lowest state that our search found in r²SCAN0), orthorhombic S₈ (space group Fddd) and O₂ molecules."]}}, {"method": "r²SCANh", "program": "our DFT code", "values": {"formation energy": -2.591}, "volume_above_measured_percent": -0.3, "magnetic_order": "ferromagnetic, undecided", "vCPU_hours": 44, "longest_run": "Our DFT code, PBEsol+U search for the lowest filling of the orbitals (36 atoms, 8 k-points, spin-polarised, light settings): 11 min on 4 vCPUs (Intel Xeon)", "notes_on_the_results": {"notes": ["Its formation energy is from distorted bcc Eu (space group Cmme, antiferromagnetic in the lowest state that our search found in r²SCANh), orthorhombic S₈ (space group Fddd) and O₂ molecules."]}}]}, "without_a_value": [{"methods": ["AM05 in VASP"], "why": "It ran, and gave no value of this that we count. Its report says: Elemental S couldn't be calculated in AM05, so there is no formation energy."}, {"methods": ["SCAN in VASP"], "why": "Our set-up doesn't run it."}, {"methods": ["revTPSS in VASP"], "why": "Our set-up doesn't run it."}, {"methods": ["MS2 in VASP"], "why": "Our set-up doesn't run it."}, {"methods": ["OFR2 in VASP"], "why": "Our set-up doesn't run it."}]}